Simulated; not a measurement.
{"formula": "C12H14N2O3S", "space_group": "P-1", "property": "relaxed structure and formation energy", "method": {"name": "r²SCAN+rVV10", "program": "dft", "known_error": "On molecular and organic crystals with hydrogen in our tests, none with a Hubbard U, it put 14 formation energies 0.1 eV per atom below their measured enthalpies, and made volumes 5% too small, on average. Its competing phases and elements may have used any of our builds. Put on one zero, their energies agreed within 0.13 meV per atom in nine of ten, but about one magnetic run in fifty ended in another state."}, "notes": ["The hull is built from a list of measured and predicted phases of these elements, in the same method. Most of those were relaxed by a learned potential and then loosely by DFT, which in a few left the potential's cell as it was.", "The formation energy leaves out zero-point energy, which matters with so much hydrogen, and in our tests those of compounds rich in N–H bonds lay 0.06 to 0.19 eV per atom below their measured enthalpies.", "The cohesive energy is relative to free atoms, and not to free molecules.", "An organic compound can lie far above the hull and still keep, since its bonds change only over high barriers.", "The groups are judged by their atoms' distances, and leave out bonds to metals.", "A label such as C1 counts that element's sites, in the structure's order.", "The formation energy is relative to graphite, H₂ molecules, O₂ molecules, N₂ molecules and orthorhombic S₈.", "Our list of phases has no other structure of this formula, so none was compared.", "In a crystal of molecules, the gap in r²SCAN+rVV10 was typically 35 to 45% narrower than by G₀W₀ in our tests."], "caution": "Some of these results are doubtful; see the notes after them.", "structure": {"cell": {"a": 7.119, "b": 8.721, "c": 10.902, "alpha": 75.63, "beta": 75.65, "gamma": 64.82}, "sites": [["C", "2i", -0.0154, 0.3038, 0.4459], ["C", "2i", 0.0623, 0.3122, 0.2124], ["C", "2i", 0.1523, 0.2153, 0.5332], ["C", "2i", 0.168, 0.0465, 0.1234], ["C", "2i", 0.2213, 0.7083, 0.4808], ["C", "2i", 0.2739, 0.8047, 0.0103], ["C", "2i", 0.2557, 0.9726, 0.0029], ["C", "2i", 0.3591, 0.7243, 0.903], ["C", "2i", 0.3271, 0.0579, 0.8867], ["C", "2i", 0.4278, 0.8108, 0.7872], ["C", "2i", 0.4131, -0.0229, 0.7794], ["C", "2i", 0.5067, 0.5962, 0.3202], ["H", "2i", -0.04, 0.4391, 0.4153], ["H", "2i", 0.1204, 0.2941, 0.0254], ["H", "2i", 0.0719, 0.1004, 0.3397], ["H", "2i", 0.0948, 0.2679, 0.6226], ["H", "2i", 0.189, 0.0777, 0.556], ["H", "2i", 0.2187, 0.7392, 0.1007], ["H", "2i", 0.2952, 0.2367, 0.4856], ["H", "2i", 0.3706, 0.5943, 0.9107], ["H", "2i", 0.3203, 0.1863, 0.879], ["H", "2i", 0.4948, 0.7484, 0.703], ["H", "2i", 0.472, 0.043, 0.6903], ["H", "2i", 0.4628, 0.6904, 0.2348], ["H", "2i", 0.4041, 0.3688, 0.6316], ["H", "2i", 0.4038, 0.5317, 0.7041], ["O", "2i", 0.1415, 0.9565, 0.2271], ["O", "2i", 0.3177, 0.59, 0.4041], ["O", "2i", 0.2871, 0.8115, 0.4898], ["N", "2i", 0.0459, 0.227, 0.3314], ["N", "2i", 0.1228, 0.2192, 0.1135], ["S", "2i", -0.0217, 0.4782, 0.8253]], "relaxed_in": "r²SCAN+rVV10", "before_relaxation": {"source": "a measured one from the Crystallography Open Database", "space_group": "P-1", "cell": {"a": 7.424, "b": 8.717, "c": 11.323, "alpha": 73.41, "beta": 72.17, "gamma": 68.97}, "sites": [["C", "2i", 0.0298, 0.2956, 0.4404], ["C", "2i", 0.0644, 0.3094, 0.2165], ["C", "2i", 0.1705, 0.1983, 0.528], ["C", "2i", 0.1805, 0.0491, 0.1311], ["C", "2i", 0.1806, 0.7023, 0.4901], ["C", "2i", 0.2472, 0.8222, 0.0212], ["C", "2i", 0.2493, 0.9841, 0.0115], ["C", "2i", 0.3123, 0.7533, 0.914], ["C", "2i", 0.3206, 0.0746, 0.8948], ["C", "2i", 0.3801, 0.8449, 0.7976], ["C", "2i", 0.386, 0.0043, 0.788], ["C", "2i", 0.4471, 0.5827, 0.333], ["H", "2i", 0.036, 0.4136, 0.4122], ["H", "2i", 0.11, 0.28, 0.051], ["H", "2i", 0.115, 0.116, 0.342], ["H", "2i", 0.1254, 0.246, 0.6044], ["H", "2i", 0.1726, 0.0805, 0.5516], ["H", "2i", 0.2013, 0.7589, 0.1013], ["H", "2i", 0.3042, 0.2058, 0.4845], ["H", "2i", 0.3103, 0.6428, 0.9205], ["H", "2i", 0.3245, 0.1846, 0.888], ["H", "2i", 0.4227, 0.7979, 0.724], ["H", "2i", 0.4351, 0.0661, 0.7081], ["H", "2i", 0.437, 0.6747, 0.2592], ["H", "2i", 0.4673, 0.4083, 0.62], ["H", "2i", 0.4963, 0.5247, 0.6951], ["O", "2i", 0.1739, 0.9544, 0.2339], ["O", "2i", 0.252, 0.5921, 0.4141], ["O", "2i", 0.2703, 0.7855, 0.5005], ["N", "2i", 0.0877, 0.2212, 0.3295], ["N", "2i", 0.1264, 0.2207, 0.1194], ["S", "2i", 0.0296, 0.4815, 0.8169]]}}, "values": {"formation_energy_eV_per_atom": -0.25, "energy_above_hull_meV_per_atom": 180, "cohesive_energy_eV_per_atom": 4.83, "band_gap_eV": 2.48, "gap_is_direct": true, "least_direct_gap_eV": 2.48, "density_g_per_cm3": 1.51, "volume_Å3_per_atom": 9.15, "magnetic_order": "none", "covalent_groups_of_non_metals_per_formula_unit": {"C12H14N2O3S": 1}, "dimensions_of_bonding": 0, "is_polar": false, "nearest_neighbours_Å": {"H–N": 1.02, "C–H": 1.08, "C–O": 1.21, "C–N": 1.33, "C–C": 1.39, "C–S": 1.68}, "neighbours": {"C1": "1 H at 1.09 Å, 1 N at 1.45 Å and 2 C at 1.52 and 1.53 Å", "C2": "2 N at 1.33 and 1.38 Å (117° apart) and 1 S at 1.68 Å", "C3": "3 H at 1.09 Å and 1 C at 1.53 Å", "C4": "1 O at 1.23 Å, 1 N at 1.38 Å and 1 C at 1.48 Å", "C5": "2 O at 1.21 and 1.33 Å (125° apart) and 1 C at 1.52 Å", "C6, C8, C9, C10 and C11": "1 H at 1.08 to 1.09 Å and 2 C at 1.39 to 1.40 Å (C–C–C 120°)", "C7": "3 C (2 at 1.40 and 1 at 1.48 Å)", "C12": "3 H at 1.09 Å and 1 O at 1.44 Å", "H1, H4, H5, H6, H7, H8, H9, H10, H11, H12, H13 and H14": "1 C at 1.08 to 1.09 Å", "H2": "1 N at 1.02 Å, facing 1 S at 2.52 Å (N–H···S 158°)", "H3": "1 N at 1.02 Å, facing 1 O at 1.81 Å (N–H···O 135°)", "O1 and O3": "1 C at 1.21 to 1.23 Å", "O2": "2 C at 1.33 and 1.44 Å (116° apart)", "N1 and N2": "1 H at 1.02 Å and 2 C at 1.33 to 1.45 Å (C–N–C 124 to 128°)", "S": "1 C at 1.68 Å"}, "lowest_mixture_of_other_formulas": [{"formula": "C", "share_of_atoms": 0.375}, {"formula": "(NH4)2S", "space_group": "Fm-3m", "share_of_atoms": 0.344, "formation_energy_eV_per_atom": -0.377, "structure_is_from": "OQMD"}, {"formula": "H2O", "space_group": "R-3", "share_of_atoms": 0.281, "formation_energy_eV_per_atom": -1.067, "structure_is_from": "the Materials Project"}], "energy_above_that_mixture_meV_per_atom": 180}, "measured": ["Measured at 200 K: a = 7.424 Å, b = 8.717 Å, c = 11.323 Å, α = 73.41°, β = 72.17° and γ = 68.97° (Odame et al., Zeitschrift für Kristallographie - New Crystal Structures, 2015; COD 8107634). The relaxed volume is 8.3% smaller. In the measured cell, the relaxed fractional coordinates put the farthest atom 0.65 Å from its measured place."], "notes_on_the_results": {"notes": ["DFT reaches this structure both by itself and after a learned potential has taken the relaxation's first steps. No distortion of lower symmetry was looked for, except any that an order of spins or orbitals brings, so the crystal may be unstable against one.", "The crystal's relaxation moved far from the starting structure.", "Its volume ends 8% smaller than in the measured structure from which it began. The calculation leaves out thermal and zero-point expansion.", "The strongest bonds, judged by their lengths, form separate C₁₂H₁₄O₃N₂S groups, and the shortest contact between those is H–H at 2.21 Å. Between atoms other than H it is C–O at 3.07 Å.", "No moments survive from a start with parallel spins.", "The band gap is direct, at Γ. The valence bands are as high at the zone-boundary point k = (0, 0.5, 0), to within 0.01 eV. Here k is in the reciprocal axes of the conventional cell."]}, "run_times": {"relaxation_and_ground_state": ["The learned potential PET-MAD, first guess at the structure, which DFT may not use (64 atoms): 70 s on 4 vCPUs (AMD EPYC).", "r²SCAN+rVV10 single point, 2 runs (64 atoms, 18 k-points, spin-polarised): 18 to 29 s each on 16 vCPUs (Intel Xeon).", "r²SCAN+rVV10 relaxation, 5 runs (64 atoms): from 8 s (12 k-points, 2 steps) to 73 s (18 k-points, 22 steps) on 16 vCPUs (Intel Xeon), summing to 3.0 min.", "r²SCAN+rVV10 single point with band energies, 2 runs (64 atoms, 18 k-points): 17 s (bands at 29 k-points) and 36 s (bands at 88 k-points) on 16 vCPUs (Intel Xeon).", "Together these used 80 vCPU-minutes."]}}